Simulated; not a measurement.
{"formula": "Mg14AlSb", "space_group": "Amm2", "property": "electric field gradients and quadrupole couplings", "method": {"name": "r²SCAN", "program": "dft", "known_error": "In our tests on 74 crystals, 83 quadrupole couplings of various elements lay typically 10% from the measured ones, and within 25% four times in five, though small ones can be far off."}, "notes": ["The gradients are for atoms at rest. Vzz is the tensor's principal value of largest size. A coupling is the size of eQVzz/h, for the isotope's tabulated quadrupole moment Q (Stone, IAEA, INDC(NDS)-0833, 2021). A site's number counts its element's sites in the structure's order.", "Spin–orbit coupling is left out, which can move the gradients at and beside Sb. In our tests it moved some heavy elements' by next to nothing, and Bi's in Bi₂Se₃ by over half."], "caution": "Some of these results are doubtful; see the notes after them.", "values": {"sites": {"Mg1": {"Vzz_1e21_V_per_m2": null}, "Mg2": {"Vzz_1e21_V_per_m2": 0.1, "asymmetry": 0.08, "isotope": "25Mg", "quadrupole_coupling_size_MHz": 0.503, "highest_NQR_line_MHz": 0.151}, "Mg3": {"Vzz_1e21_V_per_m2": 0.52, "asymmetry": 0.44, "isotope": "25Mg", "quadrupole_coupling_size_MHz": 2.5, "highest_NQR_line_MHz": 0.725}, "Mg4": {"Vzz_1e21_V_per_m2": 0.2, "asymmetry": 0.51, "isotope": "25Mg", "quadrupole_coupling_size_MHz": 0.955, "highest_NQR_line_MHz": 0.274}, "Mg5": {"Vzz_1e21_V_per_m2": 0.3, "asymmetry": 0.6, "isotope": "25Mg", "quadrupole_coupling_size_MHz": 1.43, "highest_NQR_line_MHz": 0.405}, "Mg6": {"Vzz_1e21_V_per_m2": 0.77, "asymmetry": 0.66, "isotope": "25Mg", "quadrupole_coupling_size_MHz": 3.72, "highest_NQR_line_MHz": 1.04}, "Mg7": {"Vzz_1e21_V_per_m2": 0.42, "asymmetry": 0.91, "isotope": "25Mg", "quadrupole_coupling_size_MHz": 2.01, "highest_NQR_line_MHz": 0.541}, "Al": {"Vzz_1e21_V_per_m2": 2.33, "asymmetry": 0.06, "isotope": "27Al", "quadrupole_coupling_size_MHz": 8.25, "highest_NQR_line_MHz": 2.47}, "Sb": {"Vzz_1e21_V_per_m2": -4.75, "asymmetry": 0.54, "Vzz_axis": "along c", "isotope": "121Sb", "quadrupole_coupling_size_MHz": 62.4, "highest_NQR_line_MHz": 17.8}}}, "structure": {"cell": {"a": 10.279, "b": 6.345, "c": 10.91}, "sites": [["Mg", "2a", 0, 0, 0], ["Mg", "2a", 0, 0, 0.4997], ["Mg", "4c", 0.2478, 0, 0.6689], ["Mg", "4c", 0.2528, 0, 0.1671], ["Mg", "4d", 0, 0.2497, 0.2513], ["Mg", "4e", 0.5, 0.2502, 0.7504], ["Mg", "8f", 0.2543, 0.2463, 0.9181], ["Al", "2b", 0.5, 0, 0.0042], ["Sb", "2b", 0.5, 0, 0.5037]], "relaxed_in": "r²SCAN", "starting_structure": "a calculated one from the Alexandria database"}, "ground_state": {"method": "r²SCAN", "program": "dft", "energy_above_hull_meV_per_atom": 72, "magnetic_order": "none"}, "notes_on_the_results": {"notes": ["In 10²¹ V/m², Vzz comes out as −0.11 (asymmetry 0.29) at Mg1. That isn't given as a value, since it changes much with the k-points.", "By Löwdin's projections, Sb's p orbital along the axis of Vzz holds 1.57 electrons, and the two across it 1.42 each on average. These counts move charge from anions to cations, so they compare only between sites with like neighbours, and to about 0.03 electron. In our tests an imbalance of under 0.2 electron followed the gradient poorly.", "At Mg2, Mg3, Mg4, Mg5, Mg6, Mg7 and Al, a coarser mesh of k-points may change the gradient by up to a quarter, or by 0.04 × 10²¹ V/m² where it is small.", "Where the asymmetry is near 1, Vzz's sign and axis say little.", "The remaining notes are on the crystal's structure and ground state.", "Another structure of this formula, one from the Materials Project in space group P-6m2, lies 14 meV per atom below the crystal."]}, "run_times": {"this_property": ["r²SCAN single point with electric field gradients, 2 runs (16 atoms): 15 s (256 k-points) and 21 s (600 k-points) on 16 vCPUs (AMD EPYC).", "r²SCAN single point (16 atoms, 576 k-points): 38 s on 16 vCPUs (AMD EPYC).", "Together these used 20 vCPU-minutes."]}}